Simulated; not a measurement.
{"formula": "C24H20Br2O6", "space_group": "P-1", "property": "effective masses", "method": {"name": "r²SCAN+rVV10 without spin–orbit coupling or phonons, as the bare bands' conductivity masses, averaged over each edge's carriers at 300 K", "program": "The DFT code and BoltzTraP2 26.3.1"}, "notes": ["A carrier's mass is the harmonic mean over directions.", "The distance to the next band is the least at one k-point, among the states within 0.1 eV of the edge.", "Values are capped at 50 mₑ. A heavier mass is only rough, and the interpolation's noise can make it far too light.", "Coordinates of k are in the reciprocal axes of the conventional cell."], "caution": "The crystal's structure or ground state is in some doubt; see the notes after the results.", "values": {"electron_mass_mₑ": 4.4, "electron_masses_by_direction_mₑ": {"at 3° from b": 2.0, "at 3° from the normal to the bc plane": 8.1, "at 5° from the normal to the ab plane": 23}, "electron_density_of_states_mass_mₑ": 6.0, "effective_density_of_conduction_states_at_300_K_per_cm3": 3.7e+20, "conduction_bottom_at": "near k = (−0.34, 0.05, 0.27)", "distance_to_the_next_conduction_band_eV": 0.0, "hole_mass_mₑ": 9.5, "hole_masses_by_direction_mₑ": {"at 22° from [110]": 4.7, "at 10° from [1−10]": 11, "normal to the ab plane": "over 50"}, "hole_density_of_states_mass_mₑ": 8.8, "effective_density_of_valence_states_at_300_K_per_cm3": 6.5e+20, "valence_top_at": "zone-boundary point k = (0, 0.5, 0.5)", "distance_to_the_next_valence_band_eV": 0.0}, "structure": {"cell": {"a": 6.475, "b": 8.034, "c": 10.135, "alpha": 75.75, "beta": 84.74, "gamma": 85}, "sites": [["C", "2i", 0.0142, 0.1679, 0.1115], ["C", "2i", 0.075, 0.639, 0.5867], ["C", "2i", 0.0854, 0.5346, 0.0246], ["C", "2i", 0.1214, 0.7106, 0.9825], ["C", "2i", 0.194, 0.2409, 0.1627], ["C", "2i", 0.22, 0.4271, 0.1155], ["C", "2i", 0.2299, 0.6868, 0.4607], ["C", "2i", 0.2506, 0.8566, 0.6222], ["C", "2i", 0.2855, 0.7759, 0.0289], ["C", "2i", 0.3713, 0.8097, 0.4995], ["C", "2i", 0.385, 0.4927, 0.1618], ["C", "2i", 0.4154, 0.6665, 0.118], ["H", "2i", 0.0804, 0.2979, 0.434], ["H", "2i", 0.0611, 0.5011, 0.6264], ["H", "2i", 0.1287, 0.9599, 0.5917], ["H", "2i", 0.1501, 0.7512, 0.3696], ["H", "2i", 0.3189, 0.573, 0.4399], ["H", "2i", 0.3085, 0.9119, -0.0061], ["H", "2i", 0.3458, 0.8908, 0.6933], ["H", "2i", 0.3994, 0.9214, 0.4161], ["H", "2i", 0.489, 0.406, 0.2292], ["H", "2i", 0.5209, 0.7438, 0.5295], ["O", "2i", 0.0102, 0.9852, 0.8503], ["O", "2i", 0.1548, 0.7011, 0.6917], ["O", "2i", 0.3099, 0.144, 0.2392], ["Br", "2i", 0.3588, 0.2408, 0.8247]], "relaxed_in": "r²SCAN+rVV10", "starting_structure": "a measured one from the Crystallography Open Database"}, "ground_state": {"method": "r²SCAN+rVV10", "program": "dft", "energy_above_hull_meV_per_atom": 256, "magnetic_order": "none"}, "notes_on_the_results": {"notes": ["Holes, whose edge lies at the zone-boundary point k = (0, 0.5, 0.5): 4.67 mₑ at 22° from [110], 11.3 at 10° from [1−10] and 78 normal to the ab plane, with a harmonic mean of 9.52. Their density-of-states mass, with all bands and valleys, is 8.76 mₑ. At the edge's own wavevector, the next band lies 0.10 eV lower. Among the states within 0.1 eV of the edge, that vertical distance falls to zero.", "The remaining notes are on the crystal's structure and ground state.", "In our tests on crystals of molecules, so narrow a gap in r²SCAN+rVV10 was typically 25 to 40% narrower than HSE06's, which may itself be too narrow."], "on_the_method": {"known_error": "We have no test on crystals of molecules or on bands as narrow as its electrons' and holes', whose masses depend strongly on the functional, and whose real carriers often hop as small polarons."}}, "run_times": {"this_property": ["r²SCAN+rVV10 single point with band energies, 6 runs (52 atoms, 18 k-points): from 8 s (bands at 1 k-point) to 63 s (bands at 156 k-points) on 16 vCPUs (Intel Xeon), summing to 3.8 min.", "BoltzTraP2, band interpolation and Boltzmann transport (52 atoms, 6 bands, 458 irreducible k-points): 5 s on 4 vCPUs (AMD EPYC).", "Together these used 60 vCPU-minutes."]}}